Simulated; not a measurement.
{"formula": "Ba2MgWO6", "space_group": "Fm-3m", "property": "relaxed structure and ground state", "method": {"name": "r²SCAN0", "program": "dft", "in_general": "The crystal is relaxed with density functional theory in a plane-wave PAW code, using r²SCAN0, a hybrid of r²SCAN with a quarter of exact exchange, with spin. DFT starts from a learned potential's guess (PET-MAD or PET-OMat) where that lies near the starting structure, and from the starting structure too where the guess goes far. A few collinear magnetic orders are tried wherever a moment survives, and the relaxation keeps the starting symmetry unless such an order lowers it. All this is at 0 K, for perfectly ordered crystals, without zero-point energy, spin–orbit coupling, a Hubbard U or long-range dispersion forces. Here r²SCAN relaxes each crystal first and searches its magnetic orders. r²SCAN0 then relaxes it again on a coarser k-mesh, and its energy is corrected to the usual mesh by the change that r²SCAN shows between the two. In HSE06, where we tested it, that leaves an error of about 2 meV per atom in an insulator, and up to 20 in a metal. Where both functionals give a crystal no moments and a gap of over 0.15 eV, and r²SCAN shows that the coarser mesh displaces its structure, that is corrected in the same way."}, "values": {"volume_Å3_per_atom": 13.14, "density_g_per_cm3": 7.32, "formation_energy_eV_per_atom": -2.991, "band_gap_eV": 5.49, "least_direct_gap_eV": 5.55, "magnetic_order": "none"}, "structure": {"cell": {"a": 8.07}, "sites": [["Ba", "8c", 0.25, 0.25, 0.25], ["Mg", "4a", 0, 0, 0], ["W", "4b", 0.5, 0.5, 0.5], ["O", "24e", 0.2627, 0, 0]], "relaxed_in": "r²SCAN0", "starting_structure": "a measured one from the Crystallography Open Database", "before_relaxation": {"space_group": "Fm-3m", "cell": {"a": 8.108}, "sites": [["Ba", "8c", 0.25, 0.25, 0.25], ["Mg", "4a", 0, 0, 0], ["W", "4b", 0.5, 0.5, 0.5], ["O", "24e", 0.262, 0, 0]]}}, "measured": ["Measured at an unlisted temperature: a = 8.108 Å (Day et al., Journal of Solid State Chemistry, 2011; COD 1563080). The relaxed volume is 1.4% smaller. In the measured cell, the relaxed fractional coordinates put every atom within 0.01 Å of its measured place."], "notes_on_the_results": {"notes": ["Relaxed Ba₂MgWO₆: space group Fm-3m, 10 atoms in the primitive cell, 13.14 Å³ per atom, 7.32 g/cm³", "Neighbours: Ba has 12 O at 2.85 Å [BaO₁₂ cuboctahedron]. Mg has 6 O at 2.12 Å [MgO₆ octahedron]. W has 6 O at 1.91 Å [WO₆ octahedron]. O has 1 W at 1.91 Å, 1 Mg at 2.12 Å and 4 Ba at 2.85 Å. The shortest Ba–Mg distance is 3.49 Å and Ba–W 3.49 Å.", "Formation energy: −2.991 eV per atom, from bcc Ba (space group Im-3m), hcp Mg (space group P6_3/mmc), bcc W (space group Im-3m) and O₂ molecules.", "Magnetism: no moments.", "r²SCAN had relaxed the crystal to 13.35 Å³ per atom.", "Band gap (r²SCAN0): 5.49 eV, indirect, from Γ to X. The least direct gap is 5.55 eV, at X. On this structure r²SCAN's gap is 3.44 eV, and its least direct gap is 3.49 eV."]}, "run_times": {"this_calculation": ["r²SCAN single point, 4 runs (10 atoms): from 2 s (3×3×3 k-mesh) to 9 s (4×4×4 k-mesh, spin-polarised) on 4 vCPUs (AMD EPYC), summing to 18 s.", "r²SCAN relaxation (10 atoms, 4×4×4 k-mesh, 4 steps): 9 s on 4 vCPUs (AMD EPYC).", "r²SCAN0 relaxation (10 atoms, 3×3×3 k-mesh, 4 steps): 66 s on 16 vCPUs (AMD EPYC).", "r²SCAN single point with band energies, 2 runs (10 atoms, 4×4×4 k-mesh): 3 s (bands at 6 k-points) and 4 s (bands at 33 k-points) on 4 vCPUs (AMD EPYC).", "r²SCAN0 single point (10 atoms, 4×4×4 k-mesh): 7 s on 16 vCPUs (AMD EPYC).", "Together these used 22 vCPU-minutes."]}}